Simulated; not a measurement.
{"material": "amorphous Zr₅₀Pb₂₅Ti₂₅ oxide", "nominal_atomic_percent": {"O": 63.64, "Pb": 9.09, "Ti": 9.09, "Zr": 18.18}, "how_its_cells_were_made": "The learned potential PET-MAD-S 1.6 cooled 6 melts of about 99 atoms (starting temperature 3900 to 4300 K) at 85 to 95 K/ps, with its pressure corrected to DFT's, to 45% of their starting temperature, and then to 300 K in a few ps. VASP, in r²SCAN+rVV10 without spin, then relaxed each glass's atoms and volume at 0 K. Springs kept the hot anions from pairing. So fast a quench leaves more disorder than a real glass has, and the composition may really crystallise or unmix.", "cell": "Number 2 of 6. One cell's values scatter about the glass's.", "atoms_in_the_cell": {"O": 63, "Pb": 9, "Ti": 9, "Zr": 18}, "structure": {"method": "A learned potential's quench, last relaxed in r²SCAN+rVV10 by our DFT code.", "cubic_cell_side_angstrom": 11.194, "positions_angstrom": {"O": [[8.01, 5.88, 4.77], [5.83, 10.39, 0.21], [8.52, 3.48, 1.48], [0.36, 2.47, 0.12], [8.1, 1.09, 8.42], [2.9, 9.15, 0.25], [1.25, 10.11, 3.8], [1.65, 7.74, 8.88], [7.14, 1.78, 11.16], [9.12, 8.32, 4.57], [9.13, 3.35, 6.59], [0.42, 8.4, 11.0], [1.69, 6.54, 1.07], [3.93, 1.27, 5.24], [9.52, 8.53, 7.53], [8.72, 8.69, 1.78], [6.64, 5.24, 1.68], [10.86, 6.25, 8.5], [2.06, 0.78, 1.71], [3.6, 3.73, 5.54], [4.86, 7.57, 5.01], [0.46, 9.78, 7.95], [8.22, 6.38, 8.31], [1.61, 8.24, 6.22], [6.35, 9.66, 4.01], [1.19, 3.51, 6.6], [10.47, 5.41, 10.93], [10.97, 6.59, 6.03], [6.22, 1.98, 5.52], [6.17, 8.05, 1.3], [2.66, 0.53, 10.02], [3.73, 2.3, 7.93], [0.07, 7.76, 3.13], [6.52, 0.7, 2.48], [0.14, 10.96, 10.59], [6.58, 8.88, 9.29], [8.14, 2.34, 3.78], [10.42, 1.49, 2.23], [4.21, 10.46, 2.63], [3.12, 7.94, 3.06], [3.42, 10.02, 5.08], [10.44, 4.5, 4.57], [8.23, 3.64, 9.43], [5.57, 0.62, 8.89], [11.09, 10.07, 1.72], [3.73, 9.65, 9.0], [8.97, 7.78, 10.56], [1.49, 1.21, 5.08], [8.4, 10.92, 0.62], [8.69, 10.94, 3.3], [3.87, 2.26, 2.94], [5.83, 4.2, 3.87], [8.93, 10.07, 9.42], [9.08, 5.9, 2.39], [4.48, 6.82, 10.61], [2.43, 0.32, 7.27], [2.21, 4.88, 9.89], [10.64, 10.47, 5.6], [10.52, 3.88, 8.67], [8.05, 10.87, 6.16], [5.07, 4.04, 10.82], [10.59, 1.26, 7.77], [7.8, 5.65, 10.68]], "Pb": [[4.28, 5.6, 1.36], [6.07, 2.58, 7.67], [4.22, 5.21, 9.05], [4.46, 1.17, 0.94], [10.44, 2.07, 4.75], [7.16, 7.8, 5.72], [1.34, 2.68, 9.3], [2.84, 6.6, 5.0], [10.93, 4.14, 1.57]], "Ti": [[3.73, 0.4, 8.6], [8.24, 8.13, 8.91], [4.42, 9.07, 3.96], [0.45, 0.83, 0.97], [9.3, 2.52, 8.16], [4.74, 2.85, 4.45], [9.27, 5.3, 9.45], [0.24, 7.84, 7.51], [2.67, 2.22, 6.3]], "Zr": [[7.87, 6.88, 1.08], [7.04, 3.85, 11.18], [10.33, 9.69, 3.66], [7.7, 4.42, 3.4], [1.56, 8.41, 1.83], [10.83, 4.67, 6.69], [0.99, 6.39, 10.34], [6.96, 9.86, 1.99], [1.69, 9.71, 9.8], [9.59, 10.7, 7.47], [7.16, 0.45, 4.61], [4.8, 8.78, 10.55], [2.84, 0.45, 3.62], [9.97, 6.54, 4.18], [1.47, 10.26, 5.99], [8.37, 1.47, 1.85], [9.88, 9.51, 0.12], [7.22, 0.04, 9.99]]}}, "density": {"method": "The volume that VASP's r²SCAN+rVV10 gave after the learned potential's quench.", "known_error": "It was 4% from the measured density (root mean square) in 45 oxide glasses and dense films.", "g_per_cm3": 5.85}, "thermal_conductivity": {"method": "Calculated by the harmonic theory of Allen and Feldman, in r²SCAN+rVV10 without spin, by our plane-wave PAW DFT code. That relaxed the cell's atoms again at its volume, to 0.003 eV/Å, and found its force constants by perturbation theory, at 500 eV and Γ. They were interpolated to 4×4×4 wavevectors, with the long-ranged forces of the Born charges. A mode's diffusivity sums its couplings to the others by the heat flux, and we gave that sum's delta function a Gaussian's standard deviation of 1.1 meV, which is four spacings of the lower half of the modes. The modes have Bose–Einstein statistics, and the structure is frozen at every temperature. Anharmonicity, the long free paths of sound waves, any electrons' heat and a film's interfaces are left out.", "known_error": "It usually reads low, and it failed its check on films. For about 55 bulk oxide glasses at room temperature, it gave a median 0.8 of the measured value, and 0.65 to 1.1 for eight in ten. About a quarter of those were measured as diffusivities, which we multiplied by our own heat capacities. For 19 oxide and nitride films the median was 0.8 too, but that range was 0.5 to 1.6, and it predicted the changes between one laboratory's films no better than assuming none. In–Zn and In–Ga–Zn oxides read 0.45 to 0.75, and no oxide of Hf or Zr could be checked. Other temperatures are nearly unchecked, and the cold values can be much lower still, as Si₃N₄'s was at 100 K.", "at_300_k_w_per_m_k": 0.721, "along_x_y_and_z_at_300_k_w_per_m_k": [0.736, 0.762, 0.666], "by_temperature_w_per_m_k": {"100 K": 0.332, "150 K": 0.48, "200 K": 0.589, "250 K": 0.667, "300 K": 0.721, "400 K": 0.789, "500 K": 0.826, "600 K": 0.849}}, "dielectric_response": {"method": "Perturbation theory in r²SCAN+rVV10 by our DFT code, on a shifted 2×2×2 mesh, with the ions' part from the harmonic modes at Γ. One soft mode can dominate that part in a cell.", "known_error": "These weren't themselves checked against measurements. In 356 oxide cells both constants were a median 2% above those of a method in VASP, whose static constant erred by about 25% against measured oxides. That one was 1.6 to 1.8 times too high for five of nine films with much La or Zr, and only 0.4 to 0.6 of the four highest measured constants, those of Nb₂O₅, SrTa₂O₆, LaLuO₃ and a bismuth borate.", "electronic_dielectric_constant": 4.8, "static_dielectric_constant": 22.6, "mean_born_charges_e": {"O": -2.58, "Pb": 3.18, "Ti": 4.7, "Zr": 5.1}}, "run_times": ["r²SCAN+rVV10 relaxation, perturbation theory with a field and Allen–Feldman sums in our DFT code (99 atoms): 636 s on 16 vCPUs (AMD EPYC)."]}